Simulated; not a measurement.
{"formula": "Mg2OSe", "space_group": "Pmmn", "property": "point defect", "of": {"defect": "O on Se's site"}, "method": {"name": "DD-RSH-CAM supercell at one k-point, with the atoms held where r²SCAN left them after a search in PBEsol, and corrected for its size", "program": "VASP 6.6.1, with our DFT code for the band gap and the permittivities, and pydefect 0.10.1 for the correction"}, "notes": ["Charges from +2 to −2 were calculated, in a supercell of 64 atoms whose images lie 10.9 Å apart. There, at one mean-value k-point, away from Γ, VASP relaxed 19 defect structures with PBEsol, and then, with r²SCAN, the best at each charge that the defect held. A relaxation stops, often at its first step in the second functional, once it is predicted to gain under 4 meV more in the first or 8 meV in the second, and that gain is counted. One that runs out of steps may have up to 50 meV left. The size correction (after Kumagai and Oba) uses a static permittivity of 12.6 to 15.2 by axis.", "VASP then ran DD-RSH-CAM on four of the defect's structures and on the perfect cell, with the atoms held. Those are the states that were stable in r²SCAN or might become so, and the hybrid hasn't tested any other charge. The valence-band top is the perfect cell's highest level, moved by r²SCAN's step from its k-point to the true top, and the gap of 4.3 eV is DD-RSH-CAM's by our DFT code. DD-RSH-CAM's share of exact exchange falls from 100% at short range to 21% at long range, which is the inverse of the crystal's electronic permittivity, and is half way between at 0.4 Å.", "An electron that might trap itself beside it wasn't sought.", "The remaining notes are on the crystal's structure and ground state.", "The gap in r²SCAN is typically 20 to 30% too narrow, by our tests."], "caution": "Some of these results are doubtful; see the notes after them.", "values": {"stable_charges": null, "transition_levels": null}, "structure": {"origin_choice": 2, "cell": {"a": 3.684, "b": 4.047, "c": 8.092}, "sites": [["Mg", "2a", 0.25, 0.25, 0.1697], ["Mg", "2b", 0.25, 0.75, 0.4538], ["O", "2a", 0.25, 0.25, 0.4237], ["Se", "2a", 0.25, 0.25, 0.8339]], "relaxed_in": "r²SCAN", "starting_structure": "a calculated one from the Alexandria database"}, "ground_state": {"method": "r²SCAN", "program": "our DFT code", "energy_above_hull_meV_per_atom": 71, "magnetic_order": "none"}, "notes_on_the_results": {"notes": ["Its levels in DD-RSH-CAM aren't settled, since at a charge of +1 a carrier has a wide orbital, which in so small a cell gains up to 0.4 eV too much by exchange with itself.", "Counting from the valence-band top, the study from r²SCAN's energies, in HSE06's gap of 3.6 eV, has (+1/0) at 0.20 eV. That puts (+1/0) 3.37 eV below HSE06's conduction-band bottom. That study's energy at a charge of +1 isn't plain r²SCAN's, whose self-interaction tends to spread a carrier. The trapped hole's energy is taken from its orbital, as calculated in the same structure without that carrier.", "These further numbers aren't settled. By DD-RSH-CAM's own states, at +1, 0, −1 and −2, (+1/0) lies 0.33 eV above the valence-band top, and (0/−2) lies 0.41 eV below the conduction-band bottom. The energy of so spread a hole depends on the cell. At its one k-point, the perfect crystal's highest filled level lies 0.03 eV below the valence-band top, and the hole gains up to 0.39 eV by exchange with itself."], "on_the_method": {"known_error": "This sort of defect wasn't checked systematically, but donors' levels deeper than 0.1 eV were 0.4 eV from measured ones on average, and anion vacancies' 0.2 eV."}}, "run_times": {"this_property": ["Our DFT code, r²SCAN DFPT permittivity and Born charges with their ground state (8 atoms, 72 k-points, 500-point k-mesh for the density and further k-points of its own for the field's response): 94 s on 4 vCPUs (AMD EPYC).", "Our DFT code, RPA@r²SCAN dielectric matrix at one q-point with its ground state (8 atoms, 4 k-points, 1,083 empty bands, 150 eV screening cutoff): 11 s on 16 vCPUs (Intel Xeon).", "Our DFT code, DD-RSH-CAM single point (8 atoms, 75 k-points): 9 s on 16 vCPUs (AMD EPYC 9R45).", "Our DFT code, DD-RSH-CAM's screened stand-in single point with band energies (8 atoms, 75 k-points, bands at 3 k-points): 34 s on 16 vCPUs (Intel Xeon).", "Our DFT code, r²SCAN single point (8 atoms, 72 k-points): 5 s on 4 vCPUs (Intel Xeon 6975P-C).", "Our DFT code, HSE06 single point with band energies (8 atoms, 75 k-points, bands at 3 k-points): 28 s on 16 vCPUs (Intel Xeon).", "Our DFT code, r²SCAN single point with band energies (8 atoms, 160 k-points, bands at 4 k-points): 5 s on 4 vCPUs (AMD EPYC 9R45).", "Our DFT code, r²SCAN DFPT Γ-point phonons, permittivity and Born charges with their ground state (8 atoms, 72 k-points, 500-point k-mesh for the density and further k-points of its own for the field's response): 26 s on 16 vCPUs (AMD EPYC).", "pydefect, finite-size charge corrections, 25 runs: 1 to 4 s each on 4 vCPUs (AMD EPYC), summing to 64 s.", "Its runs, timed or not, include those on the perfect crystal, and the semilocal search for the defect's structures."]}}